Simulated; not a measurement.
{"series": "Ions by the loss of PF3 from M(CO)4(PF3), in the gas", "what_changes": "the central atom, M", "about": "These values are gathered from the members' own records, and the series may have further members that aren't given here. A pair of members is compared in the methods that have both. The methods disagree on it if two put it in opposite orders, each by more than any stated margin, and it's otherwise too close to tell if one is within that margin. Signs are counted likewise. A percentage is null where the mean size is within the margin. Agreement between methods doesn't show that they're right.", "quantities": [{"quantity": "the threshold at 0 K of dissociative attachment, with the electron on what is lost, in eV", "methods_and_checks": ["A threshold is the least energy that an electron has to bring for the parts at rest, with no barrier or resonance calculated, and a negative one means that the step gives out energy. Single points in PySCF, in a triple-zeta basis with diffuse functions (quadruple zeta for CCSD(T)), on ωB97X-D3(BJ) structures, with a shared spin–orbit shift and, unless the value is vertical, zero-point energy. A member may never have been made. Each ion has the lowest form that any start reached. Other isomers weren't searched for, and may lie lower. Thresholds of attachment aren't checked against measurements."], "members": [{"member": "e⁻ + Cr(CO)4(PF3) → Cr(CO)4 + PF3⁻", "ωB97M-V": 1.85, "PBE0-D3(BJ)": 1.84, "r²SCAN-D4": 1.82, "B2GP-PLYP-D3(BJ)": 2.11}, {"member": "e⁻ + Mo(CO)4(PF3) → Mo(CO)4 + PF3⁻", "ωB97M-V": 1.85, "PBE0-D3(BJ)": 1.76, "r²SCAN-D4": 1.69, "B2GP-PLYP-D3(BJ)": 1.99}, {"member": "e⁻ + W(CO)4(PF3) → W(CO)4 + PF3⁻", "ωB97M-V": 2.13, "PBE0-D3(BJ)": 2.05, "r²SCAN-D4": 2.0, "B2GP-PLYP-D3(BJ)": 2.27}, {"member": "e⁻ + Fe(CO)4(PF3) → Fe(CO)4 + PF3⁻", "note": "The methods disagree on the spin of Fe(CO)4: the singlet is lower in B2GP-PLYP-D3(BJ), by up to 1.11 eV. The relaxed Fe(CO)4 is taken as the triplet in every method. The double hybrid lies 1.82 eV outside the other functionals' range for this value. Either side may be wrong, as where one determinant describes a species badly. Its own record has more doubts.", "ωB97M-V": 1.77, "PBE0-D3(BJ)": 1.75, "r²SCAN-D4": 1.94, "B2GP-PLYP-D3(BJ)": 3.76}, {"member": "e⁻ + Ru(CO)4(PF3) → Ru(CO)4 + PF3⁻", "ωB97M-V": 1.83, "PBE0-D3(BJ)": 1.71, "r²SCAN-D4": 1.67, "B2GP-PLYP-D3(BJ)": 1.92}], "agreement": {"margin": 0.05, "all methods": {"on_each_member's_sign": {"agree": 5, "disagree": 0}, "on_each_pair's_order": {"agree": 3, "disagree": 4, "too_close_to_tell": 3}}, "PBE0-D3(BJ) against ωB97M-V": {"on_each_member's_sign": {"agree": 5, "disagree": 0}, "on_each_pair's_order": {"agree": 5, "disagree": 0, "too_close_to_tell": 5}, "mean_difference": -0.064, "mean_absolute_difference_as_percent_of_the_mean_size": 3.4, "mean_absolute_difference_in_changes_between_members_as_percent_of_their_mean_size": 39.2}, "r²SCAN-D4 against ωB97M-V": {"on_each_member's_sign": {"agree": 5, "disagree": 0}, "on_each_pair's_order": {"agree": 4, "disagree": 3, "too_close_to_tell": 3}, "mean_difference": -0.062, "mean_absolute_difference_as_percent_of_the_mean_size": 6.9, "mean_absolute_difference_in_changes_between_members_as_percent_of_their_mean_size": 106.8}, "B2GP-PLYP-D3(BJ) against ωB97M-V": {"on_each_member's_sign": {"agree": 5, "disagree": 0}, "on_each_pair's_order": {"agree": 3, "disagree": 4, "too_close_to_tell": 3}, "mean_difference": 0.524, "mean_absolute_difference_as_percent_of_the_mean_size": 27.8, "mean_absolute_difference_in_changes_between_members_as_percent_of_their_mean_size": 529.7}}}, {"quantity": "the threshold at 0 K of dissociative ionisation, in eV", "methods_and_checks": ["A threshold is the least energy that an electron has to bring for the parts at rest, with no barrier or resonance calculated, and a negative one means that the step gives out energy. Single points in PySCF, in a triple-zeta basis with diffuse functions (quadruple zeta for CCSD(T)), on ωB97X-D3(BJ) structures, with a shared spin–orbit shift and, unless the value is vertical, zero-point energy. A member may never have been made. Each ion has the lowest form that any start reached. Other isomers weren't searched for, and may lie lower. The check that follows covers only the members that are marked as within it. On 16 measured thresholds of dissociative ionisation (of halomethanes, three hydrides and three carbonyls), ωB97M-V is off by a mean of 0.25 eV (2.1%), which passes the limit of 3% that was set beforehand, as do its trends."], "members": [{"member": "e⁻ + Cr(CO)4(PF3) → Cr(CO)4⁺ + PF3 + 2 e⁻", "note": "The methods disagree on the spin of Cr(CO)4⁺: the quartet is lower in PBE0-D3(BJ) and r²SCAN-D4, by up to 0.15 eV. The relaxed Cr(CO)4⁺ is taken as the sextet in every method. ωB97M-V lies 0.78 eV outside the other functionals' range for this value, so the main value is unsure. In smaller compounds of transition metals where it did so, CCSD(T) usually lay towards the others.", "ωB97M-V": 7.75, "PBE0-D3(BJ)": 8.52, "r²SCAN-D4": 9.35, "B2GP-PLYP-D3(BJ)": 9.66}, {"member": "e⁻ + W(CO)4(PF3) → W(CO)4⁺ + PF3 + 2 e⁻", "note": "ωB97M-V lies 0.46 eV outside the other functionals' range for this value, so the main value is unsure. In smaller compounds of transition metals where it did so, CCSD(T) usually lay towards the others.", "ωB97M-V": 9.6, "PBE0-D3(BJ)": 10.06, "r²SCAN-D4": 10.19, "B2GP-PLYP-D3(BJ)": 10.24}, {"member": "e⁻ + Fe(CO)4(PF3) → Fe(CO)4⁺ + PF3 + 2 e⁻", "note": "The methods disagree on the spin of Fe(CO)4⁺: the quartet is lower in ωB97M-V, by up to 0.05 eV. The relaxed Fe(CO)4⁺ is taken as the doublet in every method. ωB97M-V lies 0.48 eV outside the other functionals' range for this value, so the main value is unsure. In smaller compounds of transition metals where it did so, CCSD(T) usually lay towards the others. Its own record has more doubts.", "ωB97M-V": 8.36, "PBE0-D3(BJ)": 8.84, "r²SCAN-D4": 9.52, "B2GP-PLYP-D3(BJ)": 10.98}, {"member": "e⁻ + Ru(CO)4(PF3) → Ru(CO)4⁺ + PF3 + 2 e⁻", "note": "ωB97M-V lies 0.37 eV outside the other functionals' range for this value, so the main value is unsure. In smaller compounds of transition metals where it did so, CCSD(T) usually lay towards the others.", "ωB97M-V": 8.61, "PBE0-D3(BJ)": 8.98, "r²SCAN-D4": 9.22, "B2GP-PLYP-D3(BJ)": 9.37}], "agreement": {"margin": 0.05, "all methods": {"on_each_member's_sign": {"agree": 4, "disagree": 0}, "on_each_pair's_order": {"agree": 3, "disagree": 3}}, "PBE0-D3(BJ) against ωB97M-V": {"on_each_member's_sign": {"agree": 4, "disagree": 0}, "on_each_pair's_order": {"agree": 6, "disagree": 0}, "mean_difference": 0.52, "mean_absolute_difference_as_percent_of_the_mean_size": 6.1, "mean_absolute_difference_in_changes_between_members_as_percent_of_their_mean_size": 21.0}, "r²SCAN-D4 against ωB97M-V": {"on_each_member's_sign": {"agree": 4, "disagree": 0}, "on_each_pair's_order": {"agree": 4, "disagree": 2}, "mean_difference": 0.99, "mean_absolute_difference_as_percent_of_the_mean_size": 11.5, "mean_absolute_difference_in_changes_between_members_as_percent_of_their_mean_size": 61.7}, "B2GP-PLYP-D3(BJ) against ωB97M-V": {"on_each_member's_sign": {"agree": 4, "disagree": 0}, "on_each_pair's_order": {"agree": 3, "disagree": 3}, "mean_difference": 1.48, "mean_absolute_difference_as_percent_of_the_mean_size": 17.3, "mean_absolute_difference_in_changes_between_members_as_percent_of_their_mean_size": 122.2}}}, {"quantity": "the threshold at 0 K of dissociative attachment, with the electron on what remains, in eV", "methods_and_checks": ["A threshold is the least energy that an electron has to bring for the parts at rest, with no barrier or resonance calculated, and a negative one means that the step gives out energy. Single points in PySCF, in a triple-zeta basis with diffuse functions (quadruple zeta for CCSD(T)), on ωB97X-D3(BJ) structures, with a shared spin–orbit shift and, unless the value is vertical, zero-point energy. A member may never have been made. Each ion has the lowest form that any start reached. Other isomers weren't searched for, and may lie lower. Thresholds of attachment aren't checked against measurements."], "members": [{"member": "e⁻ + Cr(CO)4(PF3) → Cr(CO)4⁻ + PF3", "note": "In the reference determinant of B2GP-PLYP-D3(BJ), Cr(CO)4⁻ is a mixture of spins (⟨S²⟩ is 0.96, against 0.75 for a pure doublet), which makes B2GP-PLYP-D3(BJ) less sure.", "ωB97M-V": -0.02, "PBE0-D3(BJ)": -0.18, "r²SCAN-D4": -0.36, "B2GP-PLYP-D3(BJ)": 0.04}, {"member": "e⁻ + W(CO)4(PF3) → W(CO)4⁻ + PF3", "ωB97M-V": -0.08, "PBE0-D3(BJ)": -0.19, "r²SCAN-D4": -0.33, "B2GP-PLYP-D3(BJ)": -0.05}, {"member": "e⁻ + Fe(CO)4(PF3) → Fe(CO)4⁻ + PF3", "note": "The double hybrid lies 1.86 eV outside the other functionals' range for this value. Either side may be wrong, as where one determinant describes a species badly. In the reference determinant of B2GP-PLYP-D3(BJ), Fe(CO)4⁻ is a mixture of spins (⟨S²⟩ is 1.73, against 0.75 for a pure doublet), which makes B2GP-PLYP-D3(BJ) less sure.", "ωB97M-V": -0.52, "PBE0-D3(BJ)": -0.64, "r²SCAN-D4": -0.81, "B2GP-PLYP-D3(BJ)": 1.34}, {"member": "e⁻ + Ru(CO)4(PF3) → Ru(CO)4⁻ + PF3", "ωB97M-V": -0.23, "PBE0-D3(BJ)": -0.42, "r²SCAN-D4": -0.62, "B2GP-PLYP-D3(BJ)": -0.38}], "agreement": {"margin": 0.05, "all methods": {"on_each_member's_sign": {"agree": 1, "disagree": 1, "too_close_to_tell": 2}, "on_each_pair's_order": {"agree": 2, "disagree": 3, "too_close_to_tell": 1}}, "PBE0-D3(BJ) against ωB97M-V": {"on_each_member's_sign": {"agree": 3, "disagree": 0, "too_close_to_tell": 1}, "on_each_pair's_order": {"agree": 5, "disagree": 0, "too_close_to_tell": 1}, "mean_difference": -0.145, "mean_absolute_difference_as_percent_of_the_mean_size": 68.2, "mean_absolute_difference_in_changes_between_members_as_percent_of_their_mean_size": 17.0}, "r²SCAN-D4 against ωB97M-V": {"on_each_member's_sign": {"agree": 3, "disagree": 0, "too_close_to_tell": 1}, "on_each_pair's_order": {"agree": 5, "disagree": 0, "too_close_to_tell": 1}, "mean_difference": -0.318, "mean_absolute_difference_as_percent_of_the_mean_size": 149.4, "mean_absolute_difference_in_changes_between_members_as_percent_of_their_mean_size": 28.5}, "B2GP-PLYP-D3(BJ) against ωB97M-V": {"on_each_member's_sign": {"agree": 1, "disagree": 1, "too_close_to_tell": 2}, "on_each_pair's_order": {"agree": 3, "disagree": 3}, "mean_difference": 0.45, "mean_absolute_difference_as_percent_of_the_mean_size": 247.1, "mean_absolute_difference_in_changes_between_members_as_percent_of_their_mean_size": 367.3}}}]}